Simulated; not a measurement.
{"formula": "LiFePO4", "space_group": "Pnma", "property": "relaxed structure and ground state", "method": {"name": "rev-vdW-DF2", "program": "VASP 6.6.1", "in_general": "The crystal is relaxed with density functional theory in VASP, a plane-wave PAW code, using rev-vdW-DF2, a nonlocal van der Waals functional, with spin. DFT starts from a learned potential's guess (PET-MAD or PET-OMat) where that lies near the starting structure, and from the starting structure too where the guess goes far. A few collinear magnetic orders are tried wherever a moment survives, and the relaxation keeps the starting symmetry unless such an order lowers it. All this is at 0 K, for perfectly ordered crystals, without zero-point energy, spin–orbit coupling or a Hubbard U. VASP gives the energies, forces and stresses, and our own optimiser moves the atoms and the cell, with the stress corrected for the finite cutoff.", "caveats": ["This functional's exchange is a GGA's, which makes a magnetic insulator's gap far too narrow, or closes it. In our test rev-vdW-DF2 gave NiCl₂ 1.0 eV, where HSE06 gave 4.2."]}, "notes": ["This functional's exchange is a GGA's, which makes a magnetic insulator's gap far too narrow, or closes it. In our test rev-vdW-DF2 gave NiCl₂ 1.0 eV, where HSE06 gave 4.2."], "values": {"volume_Å3_per_atom": 10.35, "density_g_per_cm3": 3.62, "formation_energy_eV_per_atom": -2.038, "band_gap_eV": 0.39, "least_direct_gap_eV": 0.39, "magnetic_order": "antiferromagnetic", "net_spin_moment_μB_per_formula_unit": 0.0, "largest_atomic_spin_moment_μB": 3.29}, "structure": {"cell": {"a": 10.286, "b": 6.002, "c": 4.693}, "sites": [["Li", "4a", 0, 0, 0], ["Fe", "4c", 0.2178, 0.25, 0.4745], ["P", "4c", 0.4049, 0.25, 0.9223], ["O", "4c", 0.0437, 0.25, 0.709], ["O", "4c", 0.4059, 0.25, 0.2492], ["O", "8d", 0.1676, 0.5445, 0.2883]], "relaxed_in": "rev-vdW-DF2", "starting_structure": "a measured one from the Crystallography Open Database", "before_relaxation": {"space_group": "Pnma", "cell": {"a": 10.336, "b": 6.006, "c": 4.693}, "sites": [["Li", "4a", 0, 0, 0], ["Fe", "4c", 0.2178, 0.25, 0.4749], ["P", "4c", 0.4051, 0.25, 0.9184], ["O", "4c", 0.0426, 0.25, 0.7055], ["O", "4c", 0.4029, 0.25, 0.2431], ["O", "8d", 0.1657, 0.5468, 0.285]]}}, "measured": ["Measured at 293 K: a = 10.336 Å, b = 6.006 Å and c = 4.693 Å (Janssen et al., Chemistry of Materials, 2013; COD 4001845). The relaxed volume is 0.6% smaller. In the measured cell, the relaxed fractional coordinates put every atom within 0.05 Å of its measured place."], "notes_on_the_results": {"notes": ["Relaxed LiFePO₄: space group Pnma, 28 atoms in the primitive cell, 10.35 Å³ per atom, 3.62 g/cm³", "Neighbours: Li has 6 O (2 at 2.08, 2 at 2.14 and 2 at 2.21 Å) [LiO₆ octahedron, angles 71 to 109°]. Fe has 6 O at 2.04 to 2.25 Å [FeO₆ octahedron, uneven bonds, angles 66 to 120°]. P has 4 O (1 at 1.53, 1 at 1.55 and 2 at 1.57 Å). O1 has 1 P at 1.55 Å, 2 Li at 2.08 Å and 1 Fe at 2.10 Å. O2 has 1 P at 1.53 Å, 2 Li at 2.14 Å and 1 Fe at 2.20 Å. O3 has 1 P at 1.57 Å, 2 Fe at 2.04 and 2.25 Å and 1 Li at 2.21 Å. The shortest Li–Li distance is 3.00 Å, Li–Fe 3.27 Å and Fe–Fe 3.87 Å.", "Formation energy: −2.038 eV per atom, from bcc Li (space group Im-3m), ferromagnetic bcc Fe (space group Im-3m), black P (space group Cmce; measured enthalpies start from red P or else from white P, which lies higher) and O₂ molecules.", "Magnetism: antiferromagnetic, with no net moment. Spins are opposed in all of the Fe–Fe pairs at 3.87 Å and in none at 4.69 Å. The spins form alternating (010) layers, 3.0 Å apart. The moments within atomic spheres, whose radii are about 0.4 of each atom's shortest bond and so grow with it, are Fe ±3.29, O1 ±0.03 μB.", "This is the lowest state found from 14 collinear starts. On the structure relaxed from parallel spins, rougher runs with fewer k-points give the states these energies in meV per Fe, by the share of Fe–Fe pairs that are opposed: this order (all at 3.86 Å, all at 5.41 Å and none at 5.57 Å), −24; half at 3.86 Å, half at 5.41 Å and none at 5.57 Å, −22; half at 3.86 Å, half at 5.41 Å and all at 5.57 Å, −21; half at 3.86 Å, half at 5.41 Å and half at 5.57 Å, −19.9; parallel, 0. With each relaxed and with the full k-points, this state lies 24 meV per Fe below parallel spins. The list leaves out further states, from −16.4 up.", "Band gap (rev-vdW-DF2): 0.39 eV, direct, at the zone-boundary point k = (0, 0.5, 0.5). Here k is in the reciprocal axes of the conventional cell."]}, "run_times": {"this_calculation": ["The learned potential PET-OMat, first guess at the structure, which DFT may not use (28 atoms): 9 s on 4 vCPUs (Intel Xeon).", "VASP, rev-vdW-DF2 single point, 19 runs: from 65 s (28 atoms, 36 k-points, light settings) to 13 min (56 atoms, 16 k-points, spin-polarised, light settings) on 32 vCPUs, summing to 1.8 h.", "The learned potential PET-OMat, finite-difference Hessian to precondition DFT's relaxation, 2 runs (28 atoms): 8 to 13 s each on 4 vCPUs (Intel Xeon).", "VASP, rev-vdW-DF2 relaxation, 2 runs (28 atoms, 36 k-points, spin-polarised): 6.7 min (3 steps) and 11 min (5 steps) on 32 vCPUs.", "VASP, rev-vdW-DF2 single point with band energies (28 atoms, 105 k-points, bands at 140 k-points, spin-polarised): 22 min on 32 vCPUs (AMD EPYC).", "Together these used 80 vCPU-hours."]}}